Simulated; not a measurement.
{"formula": "W2Ru6B", "space_group": "Fm-3m", "property": "Mössbauer parameters", "of": {"nucleus": "99Ru"}, "method": {"name": "r²SCAN", "program": "dft", "known_error": "In our tests its isomer shifts missed 11 measured ones by 0.06 mm/s on average, of a range of 1.9."}, "notes": ["The parameters are for atoms at rest. Velocities are for the γ ray of 89.4 keV. The coupling is eQVzz, for the excited level's tabulated quadrupole moment Q of +231 mb (Stone, IAEA, INDC(NDS)-0833, 2021).", "The isomer shift is against Ru metal, from the density at the nucleus by a straight line that is fitted to the measured shifts of 11 sites. Four of those are complex ions, which we calculated in salts of our own choice. We haven't compared this nucleus's calculated couplings with measured ones.", "Spin–orbit coupling is left out, which can move the gradients at and beside W. In our tests it moved some heavy elements' by next to nothing, and Bi's in Bi₂Se₃ by over half."], "values": {"sites": {"Ru": {"isomer_shift_mm_per_s": -0.03, "quadrupole_coupling_mm_per_s": -0.35, "Vzz_1e21_V_per_m2": -4.5, "asymmetry": 0, "Vzz_axis": "along ⟨100⟩ (towards a neighbouring B)"}}}, "structure": {"cell": {"a": 7.826}, "sites": [["W", "8c", 0.25, 0.25, 0.25], ["Ru", "24e", 0.2585, 0, 0], ["B", "4a", 0, 0, 0]], "relaxed_in": "r²SCAN", "starting_structure": "a calculated one from the Alexandria database"}, "ground_state": {"method": "r²SCAN", "program": "dft", "energy_above_hull_meV_per_atom": 20, "magnetic_order": "none"}, "notes_on_the_results": {"notes": ["By Löwdin's projections, Ru's d orbitals hold 7.25 electrons, and dxy + dx²−y² − (dxz + dyz)/2 − dz² is +0.02, with z along the axis of Vzz. These counts move charge from anions to cations, so they compare only between sites with like neighbours, and to about 0.03 electron. A positive imbalance makes Vzz more positive, but uneven p orbitals, which aren't counted, often outweigh it."]}, "run_times": {"this_property": ["r²SCAN single point with electric field gradients, 2 runs (9 atoms): 10 s (12×12×12 k-mesh) and 15 s (15×15×15 k-mesh) on 4 vCPUs (AMD EPYC).", "r²SCAN single point (9 atoms, 9×9×9 k-mesh): 10 s on 4 vCPUs (AMD EPYC).", "Together these used 2.3 vCPU-minutes."]}}